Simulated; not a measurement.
{"formula": "HfCuZn2", "space_group": "Cmcm", "property": "relaxed structure and formation energy", "method": {"name": "r²SCAN", "program": "dft", "known_error": "On alloys and other crystals with few anions or none in our tests, it missed measured formation enthalpies by 0.05 eV per atom and volumes by 1.5% on average. Its competing phases and elements may have used any of our builds. Put on one zero, their energies agreed within 0.13 meV per atom in nine of ten, but about one magnetic run in fifty ended in another state."}, "notes": ["A learned potential took the relaxation's first steps, and DFT finished it. No distortion of lower symmetry was looked for, except any that an order of spins or orbitals brings, so the crystal may be unstable against one.", "The values with spin–orbit coupling rest on a further run, with no atom moved. All the others leave it out.", "The hull is built from a list of measured and predicted phases of these elements, in the same method. Most of those were relaxed by a learned potential and then loosely by DFT, which in a few left the potential's cell as it was.", "In our tests the cohesive energies of 22 transition metals missed by 0.4 eV per atom on average, and a compound carries its elements' errors in proportion.", "The states at the Fermi level are averaged over about 0.1 eV.", "The formation energy is relative to hcp Hf, fcc Cu and hcp Zn.", "Our list of phases has no other structure of this formula, so none was compared."], "structure": {"cell": {"a": 4.085, "b": 9.366, "c": 6.306}, "sites": [["Hf", "4c", 0, 0.0806, 0.25], ["Cu", "4c", 0, 0.793, 0.25], ["Zn", "8f", 0, 0.3707, 0.0528]], "relaxed_in": "r²SCAN", "before_relaxation": {"source": "a calculated one from the Alexandria database", "space_group": "Cmcm", "cell": {"a": 4.111, "b": 9.444, "c": 6.416}, "sites": [["Hf", "4c", 0, 0.0801, 0.25], ["Cu", "4c", 0, 0.7923, 0.25], ["Zn", "8f", 0, 0.3709, 0.0523]]}}, "values": {"formation_energy_eV_per_atom": -0.223, "energy_above_hull_meV_per_atom": 23, "cohesive_energy_eV_per_atom": 3.52, "band_gap_eV": 0.0, "states_at_fermi_level_per_eV_per_atom": 0.43, "unenhanced_sommerfeld_coefficient_mJ_per_K2_per_mol_of_atoms": 1.0, "density_g_per_cm3": 10.27, "volume_Å3_per_atom": 15.08, "magnetic_order": "none", "formation_energy_with_spin_orbit_eV_per_atom": -0.222, "band_gap_with_spin_orbit_eV": 0.0, "states_at_fermi_level_with_spin_orbit_per_eV_per_atom": 0.43, "dimensions_of_bonding": 3, "is_polar": false, "nearest_neighbours_Å": {"Cu–Zn": 2.45, "Hf–Cu": 2.69}, "neighbours": {"Hf": "5 Cu (1 at 2.69, 2 at 2.85 and 2 at 3.37 Å), 10 Zn (4 at 2.83, 2 at 2.99 and 4 at 3.10 Å) and 2 Hf at 3.50 Å", "Cu": "6 Zn (2 at 2.45 and 4 at 2.50 Å) and 5 Hf (1 at 2.69, 2 at 2.85 and 2 at 3.37 Å)", "Zn": "3 Cu (1 at 2.45 and 2 at 2.50 Å), 2 Zn at 2.49 and 2.51 Å and 5 Hf (2 at 2.83, 1 at 2.99 and 2 at 3.10 Å)"}, "shortest_distances_of_other_pairs_Å": {"Cu–Cu": 3.84}, "lowest_mixture_of_other_formulas": [{"formula": "Hf6Cu7Zn16", "space_group": "Fm-3m", "share_of_atoms": 0.659, "formation_energy_eV_per_atom": -0.238, "structure_is_from": "the Materials Project"}, {"formula": "HfCuZn", "space_group": "P-62m", "share_of_atoms": 0.273, "formation_energy_eV_per_atom": -0.256, "structure_is_from": "Alexandria"}, {"formula": "HfZn2", "space_group": "Fd-3m", "share_of_atoms": 0.068, "formation_energy_eV_per_atom": -0.288, "structure_is_from": "the Materials Project"}], "energy_above_that_mixture_meV_per_atom": 23}, "notes_on_the_results": {"notes": ["No lower state came from starting with parallel or opposed spins."]}, "run_times": {"relaxation_and_ground_state": ["The learned potential PET-MAD, first guess at the structure, which DFT may not use (8 atoms): 12 s on 4 vCPUs (AMD EPYC).", "r²SCAN single point, 8 runs (8 atoms): from 11 s (72 k-points, spin-polarised) to 28 s (300 k-points, spin-polarised, light settings) on 4 vCPUs (AMD EPYC), summing to 2.4 min.", "r²SCAN single point, 4 runs (16 atoms, spin-polarised, light settings): from 13 s (150 k-points) to 19 s (144 k-points) on 16 vCPUs (AMD EPYC), summing to 64 s.", "r²SCAN relaxation, 2 runs (8 atoms, 5 steps): 10 s (288 k-points) and 15 s (800 k-points) on 16 vCPUs (AMD EPYC).", "r²SCAN single point with band energies (8 atoms, 480 k-points, bands at 330 k-points): 13 s on 16 vCPUs (AMD EPYC).", "r²SCAN single point with density of states (8 atoms, 162 k-points, 1,296-point k-mesh for the density of states): 20 s on 4 vCPUs (AMD EPYC).", "r²SCAN+SOC single point with density of states (8 atoms, 162 k-points, 1,296-point k-mesh for the density of states): 23 s on 16 vCPUs (AMD EPYC).", "Together these used 45 vCPU-minutes."]}}